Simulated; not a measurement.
{"property": "core-level binding energies and their shifts (XPS)", "surface": "bare NiSi(010), in the setting Pnma, whose b is the shortest axis", "species": "WCl6 (tungsten hexachloride), after a reaction on the surface. It is split into Cl4W (bonded to the surface's Ni and Si) and 2 × Cl (bonded to the surface's Si). Within the adsorbate 2 W–Cl bonds opened.", "structure_from": "r²SCAN+rVV10 in our DFT code relaxed it, after a search with a learned potential. That search was for the whole adsorbate and met this product on the way, so other products may lie lower, and the barrier to it wasn't calculated. In that functional it lies at -5.02 eV from the clean slab and the free adsorbate.", "series": ["Core levels of the products of the adsorption of compounds of W on bare NiSi(010), in the setting Pnma, whose b is the shortest axis, changing the ligands", "Core levels of the products of the adsorption of WCl6 on bare silicides and aluminides, changing the compound"], "slab": "The slab was cut from the bulk crystal, with 5 atomic layers. The lowest 2 are held at the bulk's places. Here its cell has 40 Ni, 40 Si, W and 6 Cl in all, on 1.13 nm², which makes 0.89 of the added species per nm². This five-layer slab takes a (1×2) distortion of up to 0.5 Å, which is calculated and not a measured one, and an adsorbate can change it. The clean face is metastable, as a rearranged form of a slab of 80 atoms lies about 0.1 eV lower in r²SCAN+rVV10.", "definition": "A binding energy is the energy that takes one electron out of that atom's core shell, with the other electrons relaxed and the nuclei held, as in the main line of an X-ray photoelectron spectrum (XPS). It counts from the Fermi level. For a shift from a gas, the clean face's work function is added. A shift is this line less the other, so that a positive one is a higher binding energy. Its initial-state part is the change in the depth of the shell's Kohn–Sham level without a hole, and its final-state part is the rest, which is negative where the hole is better screened. Satellites, multiplets and vibrations are left out.", "method": "Plane-wave PAW DFT in VASP 6.6.1, in r²SCAN, RPBE and PBEsol, all on that one structure, with a cutoff of 450 eV, real-space projectors, Gaussian smearing of 0.15 eV, a shifted 3×3 mesh, and the Coulomb kernel cut off across the vacuum. The PAW files are Ni, Si_GW, W_sv_GW and Cl_GW. Each energy is the difference of two self-consistent total energies, with and without the hole (ΔSCF). The hole is spherical and has no spin, and the rest of the core is frozen. The runs have no spin. The electron goes to the Fermi level. Our own classical correction, for a charge and its mirror image with the calculated dipole, takes out the repulsion of the hole's periodic images. Charges are Bader's, from critic2, and count the hole's own. They're only a rough guide to a shift, since a hole makes its atom's basin swell, and the border between two atoms of one element moves easily. So a species' gain of Bader electrons overstates what the hole draws from the slab, most of all where its atom is bonded to the surface. A bond here is a distance within about 0.4 Å of the sum of two covalent radii.", "scale": "The calculation gives only differences, so each functional is made to match one measured line of each element, which no shift depends on: W 4f7/2 at 31.4 eV from the Fermi level in tungsten (as given by the X-Ray Data Booklet); Cl 2p3/2 at 207.39 eV in HCl gas (as given by Beach, 1985); Ni 2p3/2 at 852.8 eV from the Fermi level in NiAl (as given by Hsu et al., 1988); Si 2p3/2 at 107.1 eV in SiH4 gas (our estimate from the 107.3 eV that Ozaki et al., 2016 give for Si 2p, which we take for the doublet's centre).", "known_errors": "Our lab check was on faces of metals, clean and with atoms or small molecules. r²SCAN missed 19 measured shifts of the substrate's own top atoms by 0.07 eV on average, or 20% of their mean size (RPBE by 0.06 eV and PBEsol by 0.06 eV), and by 0.1 at most, and had the right sign in 15 of the 15 of 0.2 eV or more. It missed 34 binding energies by 0.20 eV on average, or 0.05% (RPBE by 0.26 eV and PBEsol by 0.27 eV), and by 0.7 at most. In a change of those from one species or surface to another it missed by 0.29 eV, or 23% of the changes' mean size. That met our own marks. It had no case like this one, with such a species on this sort of substrate, so these values' errors may be larger. A transition metal's own line in a compound is less sure: r²SCAN missed 6 measured shifts of Ti, Cr, Fe and Co between gases by 0.45 eV on average, or 18% (HSE06 by 0.30 eV). The scale of W and Ni is set in a metallic crystal, and carries over to other materials less well. On such scales r²SCAN's binding energies of gases were off from measurements by -0.1 to +0.1 eV for Sn, -1.2 to -0.3 eV for Ti, -1.1 to -0.3 eV for Cr, +0.3 to +0.4 eV for Fe and +0.2 to +0.9 eV for Co (at most 0.3%), and no other element was tested. A distance between such a line and another element's has that error too, and shifts between like compounds should be surer. On the molecules by which we chose the PAW files, r²SCAN's shifts differed on average from those of all-electron PySCF, whose whole core relaxes, by 0.07 eV for W (1%; 4 molecules; 0.03 eV in the final-state part alone), 0.09 eV for Cl (3%; 7 molecules; 0.03 eV in the final-state part alone), 0.08 eV for Ni (8%; 3 molecules; 0.23 eV in the final-state part alone) and 0.18 eV for Si (7%; 6 molecules; 0.11 eV in the final-state part alone). In tests on Al, Cu or Ru, a line moved by 0.02 eV on average and 0.07 at most with the holes twice as far apart, at the same coverage (6 holes, in PBEsol); by 0.01 eV on average and 0.02 at most with a finer k-mesh (6 holes, in PBEsol); by 0.04 eV on average and 0.14 at most with a cutoff of 600 eV and exact projectors (6 holes, in r²SCAN). At the top of a tall species the holes' distance moved one by 0.11 eV. No thicker slab of a metal was tested. No shift of a surface species from a free molecule was checked against measurements, and such a one also has the error of the face's vacuum level. The lines are for this coverage, and include the field of the species in the other cells. In three PBEsol tests outside metals, a quarter of the coverage moved a line by 0.14 to 0.37 eV, or 14 to 27% of the species' change to the vacuum level. A line also depends on its structure: bonds 0.02 Å shorter moved one molecule's Hf 4f by 0.22 eV.", "not_calculated": "The lines of 1 further sort of atom in or beside the species.", "substrate": {"about": "Its own lines are of a hole in a supercell of 96 atoms of the bulk crystal, at the slab's calculated lattice. The scales' crystals have lattices of their own, so even a pure metal's line can differ a little from the one that sets its scale.", "binding_energy_eV": {"Ni 2p3/2": {"r²SCAN": 853.74, "RPBE": 853.68, "PBEsol": 853.66}, "Si 2p3/2": {"r²SCAN": 99.57, "RPBE": 99.68, "PBEsol": 99.77}}, "clean_face's_work_function_eV": {"r²SCAN": 4.72, "RPBE": 4.54, "PBEsol": 4.73}, "work_function_with_the_species_in_r²SCAN_eV": 5.29}, "lines": [{"line": "W 4f7/2", "atom": "W1", "which_is": "W in Cl4W, bonded to 4 Cl, and to Si and 2 Ni of the surface", "atoms_like_it_with_itself": 1, "bond_lengths_ang": {"Cl": [2.26, 2.32, 2.39, 2.41], "surface Si": [2.42], "surface Ni": [2.63, 2.72]}, "height_over_the_clean_face's_outermost_heavy_atom_ang": 2.2, "binding_energy_eV": {"r²SCAN": 32.28, "RPBE": 32.21, "PBEsol": 32.2}, "shifts": [{"from": "free WCl6's W bonded to 6 Cl", "eV": {"r²SCAN": -6.17, "RPBE": -5.9, "PBEsol": -5.69}, "initial-state_part_in_r²SCAN_eV": -2.96, "final-state_part_in_r²SCAN_eV": -3.21}], "in_r²SCAN": {"bader_charge_without_and_with_the_hole_e": [1.49, 0.98], "species'_gain_of_bader_electrons_with_the_hole": 1.33, "correction_for_the_hole's_images_already_included_eV": 0.0}}, {"line": "Cl 2p3/2", "atom": "Cl2", "which_is": "Cl, bonded to Si of the surface", "atoms_like_it_with_itself": 2, "bond_lengths_ang": {"surface Si": [2.08]}, "height_over_the_clean_face's_outermost_heavy_atom_ang": 2.0, "binding_energy_eV": {"r²SCAN": 198.51, "RPBE": 198.53, "PBEsol": 198.56}, "shifts": [{"from": "free WCl6's Cl bonded to W", "eV": {"r²SCAN": -2.46, "RPBE": -2.52, "PBEsol": -2.39}, "initial-state_part_in_r²SCAN_eV": -0.82, "final-state_part_in_r²SCAN_eV": -1.64}], "in_r²SCAN": {"bader_charge_without_and_with_the_hole_e": [-0.74, -0.07], "species'_gain_of_bader_electrons_with_the_hole": 0.49, "correction_for_the_hole's_images_already_included_eV": -0.01}}, {"line": "Cl 2p3/2", "atom": "Cl3", "which_is": "Cl in Cl4W, bonded to W, and to Ni of the surface", "atoms_like_it_with_itself": 2, "bond_lengths_ang": {"W": [2.41], "surface Ni": [2.3]}, "height_over_the_clean_face's_outermost_heavy_atom_ang": 2.3, "binding_energy_eV": {"r²SCAN": 198.39, "RPBE": 198.47, "PBEsol": 198.53}, "shifts": [{"from": "free WCl6's Cl bonded to W", "eV": {"r²SCAN": -2.58, "RPBE": -2.58, "PBEsol": -2.42}, "initial-state_part_in_r²SCAN_eV": -0.53, "final-state_part_in_r²SCAN_eV": -2.05}], "in_r²SCAN": {"bader_charge_without_and_with_the_hole_e": [-0.53, -0.01], "species'_gain_of_bader_electrons_with_the_hole": 0.74, "range_of_the_like_atoms'_initial-state_shifts_from_this_one_eV": [0.0, 0.24], "correction_for_the_hole's_images_already_included_eV": -0.01}}, {"line": "Cl 2p3/2", "atom": "Cl4", "which_is": "Cl in Cl4W, bonded to W", "atoms_like_it_with_itself": 2, "bond_lengths_ang": {"W": [2.32]}, "height_over_the_clean_face's_outermost_heavy_atom_ang": 2.8, "binding_energy_eV": {"r²SCAN": 197.97, "RPBE": 198.06, "PBEsol": 198.11}, "shifts": [{"from": "free WCl6's Cl bonded to W", "eV": {"r²SCAN": -3.0, "RPBE": -2.99, "PBEsol": -2.84}, "initial-state_part_in_r²SCAN_eV": -0.93, "final-state_part_in_r²SCAN_eV": -2.07}], "in_r²SCAN": {"bader_charge_without_and_with_the_hole_e": [-0.53, 0.0], "species'_gain_of_bader_electrons_with_the_hole": 0.8, "range_of_the_like_atoms'_initial-state_shifts_from_this_one_eV": [0.0, 0.3], "correction_for_the_hole's_images_already_included_eV": -0.01}}, {"line": "Ni 2p3/2", "atom": "Ni5", "which_is": "surface Ni bonded to 4 Si, and to Cl and W of the species", "atoms_like_it_with_itself": 1, "bond_lengths_ang": {"Si": [2.28, 2.34, 2.38, 2.4], "species Cl": [2.26], "species W": [2.72]}, "height_over_the_clean_face's_outermost_heavy_atom_ang": 0.4, "binding_energy_eV": {"r²SCAN": 853.0, "RPBE": 852.98, "PBEsol": 853.0}, "shifts": [{"from": "the substrate's own line", "eV": {"r²SCAN": -0.74, "RPBE": -0.7, "PBEsol": -0.67}, "initial-state_part_in_r²SCAN_eV": -0.57, "final-state_part_in_r²SCAN_eV": -0.17}], "in_r²SCAN": {"bader_charge_without_and_with_the_hole_e": [-0.25, 0.08], "correction_for_the_hole's_images_already_included_eV": 0.0}}, {"line": "Si 2p3/2", "atom": "Si6", "which_is": "surface Si bonded to 4 Ni and Si, and to W of the species", "atoms_like_it_with_itself": 1, "bond_lengths_ang": {"Ni": [2.35, 2.4, 2.42, 2.43], "Si": [2.52], "species W": [2.42]}, "height_over_the_clean_face's_outermost_heavy_atom_ang": 0.1, "binding_energy_eV": {"r²SCAN": 99.09, "RPBE": 99.17, "PBEsol": 99.32}, "shifts": [{"from": "the substrate's own line", "eV": {"r²SCAN": -0.48, "RPBE": -0.51, "PBEsol": -0.44}, "initial-state_part_in_r²SCAN_eV": -0.42, "final-state_part_in_r²SCAN_eV": -0.06}], "in_r²SCAN": {"bader_charge_without_and_with_the_hole_e": [0.34, -0.46], "correction_for_the_hole's_images_already_included_eV": 0.0}}, {"line": "Ni 2p3/2", "atom": "Ni7", "which_is": "surface Ni bonded to 5 Si, and to W of the species", "atoms_like_it_with_itself": 1, "bond_lengths_ang": {"Si": [2.26, 2.35, 2.35, 2.43, 2.6], "species W": [2.63]}, "height_over_the_clean_face's_outermost_heavy_atom_ang": -0.1, "binding_energy_eV": {"r²SCAN": 853.23, "RPBE": 853.19, "PBEsol": 853.2}, "shifts": [{"from": "the substrate's own line", "eV": {"r²SCAN": -0.51, "RPBE": -0.49, "PBEsol": -0.47}, "initial-state_part_in_r²SCAN_eV": -0.38, "final-state_part_in_r²SCAN_eV": -0.13}], "in_r²SCAN": {"bader_charge_without_and_with_the_hole_e": [-0.34, 0.0], "correction_for_the_hole's_images_already_included_eV": 0.0}}, {"line": "Ni 2p3/2", "atom": "Ni8", "which_is": "surface Ni bonded to 4 Si, and to Cl of the species", "atoms_like_it_with_itself": 1, "bond_lengths_ang": {"Si": [2.25, 2.28, 2.34, 2.37], "species Cl": [2.3]}, "height_over_the_clean_face's_outermost_heavy_atom_ang": 0.2, "binding_energy_eV": {"r²SCAN": 852.89, "RPBE": 852.86, "PBEsol": 852.87}, "shifts": [{"from": "the substrate's own line", "eV": {"r²SCAN": -0.85, "RPBE": -0.82, "PBEsol": -0.79}, "initial-state_part_in_r²SCAN_eV": -0.76, "final-state_part_in_r²SCAN_eV": -0.09}], "in_r²SCAN": {"bader_charge_without_and_with_the_hole_e": [-0.27, 0.08], "correction_for_the_hole's_images_already_included_eV": 0.0}}], "agreement_of_the_functionals": {"shifts_whose_sign_they_agree_on": 8, "shifts_whose_sign_they_disagree_on": 0, "their_mean_span": "0.15 eV, or 7% of the shifts' mean size"}, "clean_face's_top_atoms'_binding_energies_in_r²SCAN_eV": ["Si bonded to 4 Ni and Si, 0.0 Å deep: 98.99", "Ni bonded to 4 Si, 0.0 Å deep: 852.90", "Si bonded to 5 Ni, 0.0 Å deep: 99.49", "Ni bonded to 5 Si, 0.1 Å deep: 852.82", "Ni bonded to 6 Si, 1.4 Å deep: 853.49", "Si bonded to 6 Ni and Si, 1.7 Å deep: 99.35", "Ni bonded to 6 Si, 2.0 Å deep: 853.55"], "structure": {"about": "In Å, with z along the outward normal. The atoms with lines are numbered, and the rest of the species and the slab's nearest atoms follow.", "cell_ang": [[10.179, 0.0, 0.0], [0.0, 11.095, 0.0], [0.0, 0.0, 21.0]], "atoms": ["W1 0.00 0.00 0.00", "Cl2 2.88 -3.45 -0.15", "Cl3 2.40 -0.18 0.12", "Cl4 0.28 2.21 0.64", "Ni5 -1.91 0.58 -1.84", "Si6 -0.30 -1.19 -2.09", "Ni7 0.54 1.08 -2.34", "Ni8 3.02 0.39 -2.01", "Cl -2.70 -3.31 -0.13", "Cl -0.06 -1.84 1.31", "Cl -2.34 0.32 0.37", "Si -2.88 -3.86 -2.11", "Si 2.28 -3.88 -2.09", "Si 3.99 1.25 -3.86", "Si -1.11 1.22 -3.87", "Si 4.76 -1.02 -2.41", "Si 1.61 -0.58 -3.61", "Si -2.79 2.70 -2.30", "Ni 0.68 -2.80 -3.49", "Si 2.31 2.62 -2.33", "Si -3.25 -0.50 -3.48", "Ni -1.86 -2.26 -3.60", "Ni 0.64 2.69 -4.25", "Si -0.18 3.57 -2.31", "Ni -4.49 1.09 -2.36", "Ni 3.20 -2.23 -3.63", "Ni 0.55 0.46 -5.41", "Si -0.27 -1.74 -5.37", "Ni 3.12 -0.21 -5.45", "Ni 3.11 -6.13 -2.38", "Ni -4.56 -5.37 -2.24"]}, "run_times": ["the ground state of a slab in VASP, in PBEsol and then RPBE and then r²SCAN (87 atoms): 1,861 s on 16 vCPUs (AMD EPYC).", "a core hole of a slab in VASP, in PBEsol and then RPBE and then r²SCAN, 8 runs (87 atoms): 1,683 to 4,108 s each on 16 vCPUs (AMD EPYC)."]}